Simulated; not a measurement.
{"formula": "LaMgCuGa", "space_group": "F-43m", "property": "relaxed structure and formation energy", "method": {"name": "r²SCAN", "program": "dft", "known_error": "On alloys and other crystals with few anions or none in our tests, it missed measured formation enthalpies by 0.05 eV per atom and volumes by 1.5% on average. Its competing phases and elements may have used any of our builds. Put on one zero, their energies agreed within 0.13 meV per atom in nine of ten, but about one magnetic run in fifty ended in another state."}, "notes": ["A learned potential took the relaxation's first steps, and DFT finished it. No distortion of lower symmetry was looked for, except any that an order of spins or orbitals brings, so the crystal may be unstable against one.", "The hull is built from a list of measured and predicted phases of these elements, in the same method. Most of those were relaxed by a learned potential and then loosely by DFT, which in a few left the potential's cell as it was.", "In our tests the cohesive energies of 22 transition metals missed by 0.4 eV per atom on average, and a compound carries its elements' errors in proportion.", "The states at the Fermi level are averaged over about 0.1 eV.", "The formation energy is relative to double hcp La, hcp Mg, fcc Cu and α-Ga.", "Our list of phases has no other structure of this formula, so none was compared."], "values": {"formation_energy_eV_per_atom": -0.332, "energy_above_hull_meV_per_atom": 106, "cohesive_energy_eV_per_atom": 3.43, "band_gap_eV": 0.0, "states_at_fermi_level_per_eV_per_atom": 0.41, "unenhanced_sommerfeld_coefficient_mJ_per_K2_per_mol_of_atoms": 0.98, "density_g_per_cm3": 5.76, "volume_Å3_per_atom": 21.38, "magnetic_order": "none", "dimensions_of_bonding": 3, "is_polar": false, "nearest_neighbours_Å": {"La–Cu": 3.03, "La–Ga": 3.03, "Mg–Cu": 3.03}, "neighbours": {"La": "4 Cu at 3.03 Å, 4 Ga at 3.03 Å and 6 Mg at 3.50 Å", "Mg": "4 Cu at 3.03 Å, 4 Ga at 3.03 Å and 6 La at 3.50 Å", "Cu": "4 La at 3.03 Å and 4 Mg at 3.03 Å", "Ga": "4 La at 3.03 Å and 4 Mg at 3.03 Å"}, "shortest_distances_of_other_pairs_Å": {"Cu–Ga": 3.5}, "lowest_mixture_of_other_formulas": [{"formula": "LaMgGa", "space_group": "P-62m", "share_of_atoms": 0.583, "formation_energy_eV_per_atom": -0.548, "structure_is_from": "the Materials Project"}, {"formula": "LaMg2Cu9", "space_group": "P6_3/mmc", "share_of_atoms": 0.333, "formation_energy_eV_per_atom": -0.149, "structure_is_from": "the Materials Project"}, {"formula": "LaGa2", "space_group": "P6/mmm", "share_of_atoms": 0.083, "formation_energy_eV_per_atom": -0.819, "structure_is_from": "the Materials Project"}], "energy_above_that_mixture_meV_per_atom": 106}, "structure": {"cell": {"a": 6.994}, "sites": [["La", "4a", 0, 0, 0], ["Mg", "4b", 0.5, 0.5, 0.5], ["Cu", "4c", 0.25, 0.25, 0.25], ["Ga", "4d", 0.75, 0.75, 0.75]], "relaxed_in": "r²SCAN", "before_relaxation": {"source": "a calculated one from the Alexandria database", "space_group": "F-43m", "cell": {"a": 7.015}, "sites": [["La", "4a", 0, 0, 0], ["Mg", "4b", 0.5, 0.5, 0.5], ["Cu", "4c", 0.25, 0.25, 0.25], ["Ga", "4d", 0.75, 0.75, 0.75]]}}, "notes_on_the_results": {"notes": ["No lower state came from starting with parallel or opposed spins."]}, "run_times": {"relaxation_and_ground_state": ["The learned potential PET-MAD, first guess at the structure, which DFT may not use (4 atoms): 12 s on 4 vCPUs (AMD EPYC).", "r²SCAN single point, 9 runs: from 5 s (4 atoms, 432 k-points, light settings) to 23 s (8 atoms, 216 k-points, spin-polarised, light settings) on 4 vCPUs (AMD EPYC), summing to 88 s.", "r²SCAN relaxation, 2 runs (4 atoms): 8 s (432 k-points, 3 steps) and 17 s (14×14×14 k-mesh, 4 steps) on 4 vCPUs (AMD EPYC).", "r²SCAN single point with band energies (4 atoms, 8×8×8 k-mesh, bands at 96 k-points): 11 s on 4 vCPUs (AMD EPYC).", "Together these used 9.1 vCPU-minutes."]}}